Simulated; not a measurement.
{"series": "Knocking Ga, kicked with one shared ligand, off a rearranged form of bare β-Ga₂O₃(010), along the normal, after a modification (O replaced by 2 F)", "what_changes": "the coverage, and with it the site", "about": "These values are gathered from the members' own records, and the series may have further members that aren't given here. A pair of members is compared in the methods that have both. The methods disagree on it if two put it in opposite orders, each by more than any stated margin, and it's otherwise too close to tell if one is within that margin. Signs are counted likewise. A percentage is null where the mean size is within the margin. Agreement between methods doesn't show that they're right.", "quantities": [{"quantity": "the least kick that takes it off, in eV", "methods_and_checks": ["Molecular dynamics in r²SCAN in VASP, on few k-points, with each threshold found to within 3%. Where surfaces are compared, each has one site, chosen for its few bonds to the host, and beside a foreign atom if any is. It needn't be the easiest site. A group's atoms all get the same velocity, and the threshold for a recoil of just one of them could be quite different. A sample was searched again in other functionals. Three thresholds in r²SCAN were checked against electron-beam damage. A threshold's largest part is the energy to free an atom, which was checked by 24 elements' cohesive energies, without zero-point or spin–orbit terms. In r²SCAN those are a mean of 0.36 eV (6%) off, and the differences between elements 0.51 eV (25%), of which 94% have the right sign. The three thresholds meet the marks that were set beforehand, and those differences miss theirs, of 20%. Neither check has a surface of this sort, so it's unchecked."], "members": [{"member": "1 in the cell, or 0.7 per nm²: GaF from atom 108, with 4 bonds to Ga and O", "note": "Its own record lists doubts.", "r²SCAN": 15.8}, {"member": "4 in the cell, or 2.9 per nm²: GaF from atom 67, with 6 bonds to F, Ga and O", "note": "GaF₂ leaves. Its own record lists doubts.", "r²SCAN": 15.8}]}, {"quantity": "the frozen removal energy, in eV", "methods_and_checks": ["In VASP, on few k-points. The energy to take the kicked atoms far away with every atom frozen, theirs and the slab's, as single points on the r²SCAN structure. The slab and the free atoms are each neutral, and each the lowest that a few starting spins led to. The other methods start from r²SCAN's electronic states, and only rVV10 has long-range dispersion. Nothing relaxes, so it's more than a desorption energy. It can't be measured."], "members": [{"member": "1 in the cell, or 0.7 per nm²: GaF from atom 108, with 4 bonds to Ga and O", "note": "Its own record lists doubts.", "r²SCAN": 9.05, "r²SCAN+rVV10": 9.3, "PBEsol": 9.21, "RPBE": 7.36, "HSE06": 8.89}, {"member": "4 in the cell, or 2.9 per nm²: GaF from atom 67, with 6 bonds to F, Ga and O", "note": "Its own record lists doubts.", "r²SCAN": 10.17, "r²SCAN+rVV10": 10.51, "PBEsol": 9.52, "RPBE": 7.53, "HSE06": 10.42}], "agreement": {"margin": 0.1, "all methods": {"on_each_member's_sign": {"agree": 2, "disagree": 0}, "on_each_pair's_order": {"agree": 1, "disagree": 0}}, "r²SCAN+rVV10 against r²SCAN": {"on_each_member's_sign": {"agree": 2, "disagree": 0}, "on_each_pair's_order": {"agree": 1, "disagree": 0}, "mean_difference": 0.295, "mean_absolute_difference_as_percent_of_the_mean_size": 3.1, "mean_absolute_difference_in_changes_between_members_as_percent_of_their_mean_size": 8.0}, "PBEsol against r²SCAN": {"on_each_member's_sign": {"agree": 2, "disagree": 0}, "on_each_pair's_order": {"agree": 1, "disagree": 0}, "mean_difference": -0.245, "mean_absolute_difference_as_percent_of_the_mean_size": 4.2, "mean_absolute_difference_in_changes_between_members_as_percent_of_their_mean_size": 72.3}, "RPBE against r²SCAN": {"on_each_member's_sign": {"agree": 2, "disagree": 0}, "on_each_pair's_order": {"agree": 1, "disagree": 0}, "mean_difference": -2.17, "mean_absolute_difference_as_percent_of_the_mean_size": 22.5, "mean_absolute_difference_in_changes_between_members_as_percent_of_their_mean_size": 84.8}, "HSE06 against r²SCAN": {"on_each_member's_sign": {"agree": 2, "disagree": 0}, "on_each_pair's_order": {"agree": 1, "disagree": 0}, "mean_difference": 0.045, "mean_absolute_difference_as_percent_of_the_mean_size": 2.1, "mean_absolute_difference_in_changes_between_members_as_percent_of_their_mean_size": 36.6}}}]}